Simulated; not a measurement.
{"formula": "MgRuO4", "space_group": "Pnc2", "property": "electric field gradients and quadrupole couplings", "method": {"name": "r²SCAN", "program": "dft", "known_error": "In our tests on 74 crystals, none a known magnet or with a U, 83 quadrupole couplings lay typically 10% from the measured ones, but small ones can be far off, and in four salts with nearly degenerate d orbitals Fe's Mössbauer splittings were mostly 1.6 to 3 times too large."}, "notes": ["The gradients are for atoms at rest. Vzz is the tensor's principal value of largest size. A coupling is the size of eQVzz/h, for the isotope's tabulated quadrupole moment Q (Stone, IAEA, INDC(NDS)-0833, 2021). A site's number counts its element's sites in the structure's order.", "The gradients are those of the magnetic state, whose order, uneven filling of the orbitals or slight distortion can give a site a gradient or an asymmetry that the structure's symmetry forbids. Where it makes a site's atoms differ, the largest is given. An NQR line leaves out the hyperfine field of that order, which would split it.", "The remaining notes are on the crystal's structure and ground state.", "Without a U, r²SCAN can turn an insulating oxide or halide with moments into a metal.", "r²SCAN can give a metal moments that are too large, or that the real one lacks, and can choose the wrong order."], "caution": "Some of these results are doubtful; see the notes after them.", "values": {"sites": {"Mg": {"Vzz_1e21_V_per_m2": -0.95, "asymmetry": 0.35, "Vzz_axis": "at 38° to its shortest bond (to O)", "isotope": "25Mg", "quadrupole_coupling_size_MHz": 4.56, "highest_NQR_line_MHz": 1.34}, "Ru": {"Vzz_1e21_V_per_m2": -12.6, "asymmetry": 0.61, "isotope": "101Ru", "quadrupole_coupling_size_MHz": 140, "highest_NQR_line_MHz": 39.4}, "O1": {"Vzz_1e21_V_per_m2": -4.36, "asymmetry": 0.55, "isotope": "17O", "quadrupole_coupling_size_MHz": 2.7, "highest_NQR_line_MHz": 0.768}, "O2": {"Vzz_1e21_V_per_m2": 7.47, "asymmetry": 0.29, "isotope": "17O", "quadrupole_coupling_size_MHz": 4.63, "highest_NQR_line_MHz": 1.37}}}, "structure": {"cell": {"a": 5.055, "b": 4.494, "c": 5.57}, "sites": [["Mg", "2a", 0, 0, 0], ["Ru", "2b", 0.5, 0, 0.3114], ["O", "4c", 0.1896, 0.2097, 0.2848], ["O", "4c", 0.3478, 0.744, 0.5444]], "relaxed_in": "r²SCAN", "starting_structure": "a calculated one from the Alexandria database"}, "ground_state": {"method": "r²SCAN", "program": "dft", "energy_above_hull_meV_per_atom": 76, "magnetic_order": "antiferromagnetic"}, "notes_on_the_results": {"notes": ["At Ru, O1 and O2, a coarser mesh of k-points may change the gradient by up to a quarter, or by 0.04 × 10²¹ V/m² where it is small.", "The remaining notes are on the crystal's structure and ground state.", "The ground state leaves out spin–orbit coupling, which is strong on Ru, and can change or remove the moments, and with them the order and any gap."]}, "run_times": {"this_property": ["r²SCAN single point with electric field gradients, 2 runs (12 atoms, spin-polarised): 71 s (672 k-points) and 2.2 min (1,440 k-points) on 16 vCPUs."]}}